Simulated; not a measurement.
{"property": "migration barrier of a dopant or an impurity", "host": "LaAlO3", "host_structure": "rhombohedral", "guest": "Na", "defect": "interstitial Na", "charge": 1, "unpaired_electrons": 0, "choice_of_charge": "Only this charge was tried. It needn't be the stable one at a given Fermi level.", "definition": "The highest point of the lowest path that was found on which the guest can travel without end in at least one direction, counted from the defect's lowest form (a form is a relaxed local minimum), at a fixed charge and spin. As for diffusion in equilibrium, the path needn't pass through that form, though a guest that starts there has to get out of it first. The guest may take a host atom's site while that atom stays beside it (within 3.3 Å for the lowest form, unless the path has a lower one, and about 4.7 Å on the way, or 0.3 Å more in the larger cell). It leaves out the energy to form the defect, and any trapping at others.", "method": "Plane-wave PAW DFT in our DFT code, on the host's r²SCAN lattice, with the supercell fixed and all atoms free. Forms were relaxed from many starts and joined by climbing-image elastic bands, in r²SCAN at 420 eV, in 80 sites with one mean-value k-point. The search then went on from its low forms and hops in 270 sites with the Γ point. In all it took 58 relaxations and 44 bands in r²SCAN. r²SCAN's barrier is from single points on the deciding structures, at 520 eV with one mean-value k-point. HSE06's adds to each of those the change from r²SCAN to HSE06 in the 80-site cell, where both relaxed the forms and the bands. HSE06 had no search of its own. The barrier has no spin polarisation. Single points at 420 eV, with the searches' k-points, then tested the lowest form and the highest saddle against r²SCAN's triplet and, if that lay under 2.5 eV above, against a start with opposite spins. Warnings about magnetism can come from those. A charged cell has a uniform background, and no correction, which would nearly cancel in a barrier. There is no zero-point, thermal, spin–orbit or added dispersion term.", "known_errors": "Against measured barriers of interstitials, r²SCAN missed 13 in covalent semiconductors, mostly silicon, by 0.11 eV on average (at worst 0.75 too low); 5 of H, Li and He in TiO₂, SnO₂ and In₂O₃ by 0.42 eV on average (at worst 1.15 too low); and 10 loosely measured ones, most in nitrides, by 0.43 eV on average (at worst 1.15 too low). HSE06 did about as well. None was of a halogen or in HfO₂, ZrO₂ or Al₂O₃, and a measured barrier can include trapping or be along a harder direction. The search can miss a lower form or path. A second one, with other random starts and twice the effort, moved 3 of 97 barriers by over 0.1 eV. VASP, on the same structures, came within 0.02 eV of 18 r²SCAN barriers of closed-shell defects in hosts with a gap, on average, and 0.11 at worst.", "migration_barrier_eV": {"r2SCAN": 1.14, "HSE06": 1.11}, "r2SCAN_barrier_is_for_travel": "in all three dimensions, to within about 0.05 eV", "directions": {"about": "These are r²SCAN's as relaxed, and those by extent count from form A. Directions and planes are in the conventional cell, and stand for their equivalents, which together may span more dimensions than one path does. All but the lowest had a lighter search, and so are upper bounds.", "r2SCAN_barriers_by_extent_of_travel_eV": {"along [1 2 -1]": 1.13, "in all three dimensions": 1.13}}, "path": {"about": "Structures and energies here are r²SCAN's as relaxed, before the final single points, and energies count from form A. A letter stands for all of a form's copies by symmetry, and a hop may be taken either way. Up to five of the lowest forms are listed, with those on the path. Other atoms than those named may lie well off their sites.", "forms": {"A": {"r2SCAN_energy_eV": 0.0, "is": "Na between the sites. Nearest to the guest are 4 O at 2.02 to 2.05 Å and 2 La at 2.42 to 2.43 Å."}}, "hops": [{"hop": 1, "between": ["A", "A"], "largest_moves": "Na by 2.7 Å", "r2SCAN_energies_along_it_eV": [0.0, 0.07, 0.32, 0.81, 1.13, 0.89, 0.31, 0.06, 0.0], "is_the_highest": true}], "a_sequence_of_hops_that_repeats": [1], "at_the_highest_saddle": "Nearest to the guest are 1 O at 1.85 Å, 4 O at 2.15 to 2.21 Å and 1 La at 2.24 Å."}, "r2SCAN_as_relaxed_by_sites_in_the_supercell_eV": {"80": 1.29, "270": 1.13, "80, for the larger cell's form and saddle": 1.29}, "structures": {"about": "The cells are the host's r²SCAN ones. The atoms are those within 4.5 Å of the guest, in Å from it, as r²SCAN relaxed them. The saddle needn't lie beside the lowest form.", "space_group": "R-3c (167)", "conventional_cell_ang": [[5.368, 0.0, 0.0], [-2.684, 4.649, 0.0], [0.0, 0.0, 13.11]], "supercell_ang": [[-8.052, -4.649, 13.11], [-8.052, 4.649, -13.11], [0.0, -9.297, -13.11]], "lowest_form": ["Na 0.00 0.00 0.00", "O 0.11 1.59 1.25", "O -0.11 -1.58 -1.25", "O -1.54 -0.78 1.10", "O 1.54 0.78 -1.10", "La 1.71 -0.99 1.40", "La -1.71 0.99 -1.40", "Al -1.35 0.78 2.21", "Al 1.35 -0.78 -2.21", "Al -1.36 -2.34 -0.01", "Al 1.36 2.35 0.01", "O 0.13 -2.92 1.10", "O -0.13 2.92 -1.11", "O -2.60 1.70 1.05", "O -0.05 -0.18 3.28", "O 2.60 -1.70 -1.05", "O 0.05 0.18 -3.28", "O -2.80 -1.68 -1.11", "O 2.80 1.68 1.10", "O 4.01 -0.77 1.09", "O -4.01 0.77 -1.09", "La -1.35 -2.32 3.26", "La 1.32 -3.86 -1.10", "La -1.32 3.86 1.09", "O 2.66 0.08 3.28", "La 1.35 2.32 -3.27", "O -2.66 -0.08 -3.29", "La 1.34 2.33 3.28", "La -1.34 -2.33 -3.29", "O -1.25 2.28 3.36", "La -4.03 -0.77 1.10", "La 4.03 0.77 -1.10", "O 1.25 -2.28 -3.36", "O -1.25 -3.93 -1.02", "O 1.25 3.93 1.02", "O -2.77 0.11 3.25", "O 2.77 -0.11 -3.25", "O -2.59 -3.21 1.13", "O 2.59 3.21 -1.13", "O 1.53 -2.37 3.36", "O -1.53 2.37 -3.36", "O -2.82 3.18 -1.18", "O 2.82 -3.18 1.18"], "highest_saddle": ["Na 0.00 0.00 0.00", "O -0.92 -1.60 0.00", "O -1.79 1.20 0.04", "O 1.93 -0.95 -0.04", "O 0.54 -0.28 2.12", "O -0.52 0.33 -2.12", "La 1.12 1.94 0.00", "Al 0.76 -1.97 1.16", "Al -2.09 -0.33 -1.16", "La 0.74 -1.88 -2.22", "La -2.00 -0.30 2.22", "O 2.18 0.74 -2.16", "O -0.45 2.26 2.16", "Al 3.39 -0.24 -1.09", "Al -1.90 2.82 1.09", "Al 0.73 1.29 3.25", "Al 0.75 1.28 -3.25", "O -3.49 -0.90 -0.08", "O 0.96 -3.47 0.08", "O -0.44 -2.79 2.30", "O -2.20 -1.78 -2.30", "O 2.21 2.02 2.18", "O 0.65 2.92 -2.18", "O 3.55 1.37 0.02", "O -0.59 3.76 -0.02", "O 2.21 -2.42 2.20", "O -3.20 0.70 -2.20", "La -2.03 -3.52 0.00", "La 3.42 -0.26 2.18", "La -1.93 2.84 -2.18", "O 3.28 -1.76 -2.22", "O -3.17 1.96 2.22", "O 2.19 3.80 0.00", "O 0.91 -0.27 -4.33", "O -0.69 0.65 4.33"]}, "warnings_in_any_run_including_those_set_aside": {"cutoff_below_recommended": "The cutoff of 420 eV is below the recommended 500 eV.", "neb_end_point": "The last end point is at least 0.016 eV higher than another geometry on the same side of the energy maximum, so the barrier from this end point is underestimated.", "lost_moment": "An atom or the cell lost its initial magnetic moment."}, "run_times": ["a first look at one charge, with several r²SCAN relaxations side by side, in our DFT code (81 atoms): 162 s on 16 vCPUs (AMD EPYC).", "a stretch of the search, which is many r²SCAN relaxations and elastic bands, in our DFT code, 2 runs (81 to 271 atoms): 2,996 to 3,174 s each on 16 vCPUs (AMD EPYC).", "r²SCAN single point, in our DFT code, 2 runs (81 atoms): 15 to 19 s each on 16 vCPUs (AMD EPYC).", "r²SCAN single point, at the higher cutoff and on the finer mesh, in our DFT code, 4 runs (271 atoms): 83 to 102 s each on 16 vCPUs (AMD EPYC).", "relaxations in r²SCAN and then in HSE06, in our DFT code (81 atoms): 69 s on 16 vCPUs (AMD EPYC).", "elastic bands in r²SCAN and then in HSE06, with their ends' relaxations, in our DFT code, 3 runs (81 atoms): 429 to 490 s each on 16 vCPUs (AMD EPYC).", "HSE06 single point, in our DFT code (81 atoms): 43 s on 16 vCPUs (AMD EPYC).", "r²SCAN single points that test a closed shell against spin-polarised states, in our DFT code, 3 runs (81 to 271 atoms): 54 to 210 s each on 16 vCPUs (AMD EPYC)."]}